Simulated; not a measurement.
{"formula": "CoInTiS3", "space_group": "P2_1/m", "property": "magnetic ground state among collinear orders", "method": {"name": "r²SCAN", "program": "dft", "known_error": "On insulators without a U in our tests, it told rightly whether a magnet has a net moment or is an antiferromagnet in 124 of 135, missed measured ordered moments by 0.4 μB on average, and gave an order to 9 of 22 that really have none. Its competing phases and elements may have used one too. Put on one zero, their energies agreed within 0.13 meV per atom in nine of ten, but about one magnetic run in fifty ended in another state."}, "notes": ["The moments are spins alone, and a site's is that within a sphere whose radius is about 0.4 of its atom's shortest bond.", "A label such as S3 counts that element's sites, in the structure's order.", "r²SCAN's large moments can open a gap in a chalcogenide or pnictide of Fe, Co or Ni that is really a metal, as FeSe is, though a real gap may also be over twice as wide.", "r²SCAN puts the magnetic metals Cr, Fe and Co too low in energy beside many of their compounds, so this crystal's energy above the hull may be too high."], "caution": "Some of these results are doubtful; see the notes after them.", "values": {"magnetic_order": "antiferromagnetic", "kind_of_order_is_decided_in_this_method": true, "net_moment_μB_per_formula_unit": 0.0, "site_moments_μB": {"Co": [1.73, -1.73], "Ti": [0.14, -0.14], "S3": [0.04, -0.04]}, "list_of_orders": [{"order": "the ground state's order (spins opposed in all of the Co–Co pairs at 2.73 Å, none at 7.75 Å and all at 7.99 Å)", "energy_meV_per_magnetic_atom": -73}, {"order": "spins opposed in all of the Co–Co pairs at 2.73 Å, all at 7.75 Å and none at 7.99 Å", "energy_meV_per_magnetic_atom": -72}, {"order": "spins opposed in all of the Co–Co pairs at 2.73 Å, none at 7.75 Å and none at 7.99 Å", "energy_meV_per_magnetic_atom": -72}, {"order": "spins opposed in half of the Co–Co pairs at 2.73 Å, none at 7.75 Å and half at 7.99 Å", "energy_meV_per_magnetic_atom": -68}, {"order": "parallel spins", "energy_meV_per_magnetic_atom": 0}]}, "structure": {"cell": {"a": 7.755, "b": 3.497, "c": 10.031, "beta": 115.28}, "sites": [["Co", "2e", 0.0627, 0.25, 0.1158], ["In", "2e", 0.3269, 0.25, 0.7814], ["Ti", "2e", 0.7115, 0.25, 0.6643], ["S", "2e", 0.0783, 0.25, 0.3425], ["S", "2e", 0.5457, 0.25, 0.3847], ["S", "2e", 0.7686, 0.25, 0.9173]], "relaxed_in": "r²SCAN", "starting_structure": "a calculated one from the Alexandria database"}, "ground_state": {"method": "r²SCAN", "program": "dft", "energy_above_hull_meV_per_atom": 73}, "notes_on_the_results": {"notes": ["By their coarse meshes of k-points, the list's energies can be several meV off.", "The crystal's relaxation moved far from the starting structure.", "Spins are opposed in all of the Co–Co pairs at 2.73 Å and in none at 3.50 Å. The spins form alternating (001) layers, 2.1 to 7.0 Å apart.", "This is the lowest state found from 28 collinear starts. The list's distances and energies, per Co, are from rougher runs with fewer k-points, on one structure close to the final one. With the two compared states relaxed and with the full k-points, this state lies 63 meV per Co below parallel spins. The list leaves out further states, from −1.4 up. In the list, the state at 0 is a metal.", "By our own fit to the orders' energies, the couplings compete. So a non-collinear order, which this search leaves out, may be lower."]}}